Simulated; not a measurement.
{"formula": "Ti3MoGa2C2", "space_group": "P3m1", "property": "Bader charges", "method": {"name": "r²SCAN, with Bader's analysis of the density", "program": "our DFT code", "known_error": "In our tests on over 100 crystals, our DFT code's and VASP's mean charges of an element differed by 0.01 e in the median, and by about 0.3 e at most, in perchlorates, where our DFT code's match a calculation with all the electrons."}, "notes": ["Sites are numbered by element in the order of the structure's list, and are given only where an element's atoms differ by 0.05 e or more.", "A Bader charge is not an oxidation state: in a salt it's usually smaller, and in an alloy it also counts how the atoms share the space.", "Our own script averages the atoms' charges, and gives any maximum of the density on a bond between two like atoms of a non-metal or metalloid to those atoms.", "Electrons between the atoms, as in an electride, count as an atom's unless the density has a maximum there."], "values": {"mean_charges_e": {"Ti": 1.51, "Mo": 0.84, "Ga": -0.78, "C": -1.9}, "charges_of_unlike_sites_e": {"Ga1": -0.6, "Ga2": -0.95, "C1": -2.06, "C2": -1.74}, "mean_basin_volumes_Å3": {"Ti": 9.6, "Mo": 14.2, "Ga": 20.4, "C": 11.9}}, "structure": {"cell": {"a": 3.053, "c": 13.294}, "sites": [["Ti", "1a", 0, 0, 0], ["Ti", "1a", 0, 0, 0.3287], ["Ti", "1b", "1/3", "2/3", 0.5016], ["Mo", "1b", "1/3", "2/3", 0.8264], ["Ga", "1a", 0, 0, 0.665], ["Ga", "1b", "1/3", "2/3", 0.1642], ["C", "1c", "2/3", "1/3", 0.4145], ["C", "1c", "2/3", "1/3", 0.9155]], "relaxed_in": "r²SCAN", "starting_structure": "a calculated one from the Open Quantum Materials Database"}, "ground_state": {"method": "r²SCAN", "program": "our DFT code", "energy_above_hull_meV_per_atom": 24, "magnetic_order": "none"}, "run_times": {"this_property": ["Our DFT code, r²SCAN single point with Bader charges (8 atoms, 972 k-points): 32 s on 4 vCPUs (AMD EPYC)."]}}